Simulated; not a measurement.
{"formula": "NbCoB2", "space_group": "Pnma", "property": "Raman spectrum", "method": {"name": "harmonic modes at Γ, from force constants by displacements in r²SCAN", "program": "The DFT code, with our own scripts for the modes and their symmetries", "known_error": "In our tests on 8 metals, half of 23 measured Raman lines were met within 2.1%, but three were 13 to 15% off."}, "notes": ["Only a few kinds of bond are examined in naming a mode's motion, so it may also stretch others.", "The lines' areas aren't calculated.", "Scattering by magnons is left out.", "The k-points can move a metal's low modes far: in our tests a denser mesh raised one by half in one metal, and made a large imaginary one real in another.", "The remaining notes are on the crystal's structure and ground state.", "A real form can lie above another if it is made at high pressure or temperature. DFT can also misrank two forms, as r²SCAN puts rutile above anatase, and hcp Co above bcc.", "r²SCAN puts the magnetic metals Cr, Fe and Co too low in energy beside many of their compounds, so one that has been made can seem unstable, most of all where that element is among its competing phases.", "r²SCAN can give a metal moments that are too large, or that the real one lacks, and can choose the wrong order."], "caution": "Some of these results are doubtful; see the notes after them.", "values": {"lines_allowed_by_symmetry": 24, "strongest_line_cm-1": null, "strongest_line_percent_of_area": null, "strongest_line_efficiency_1e-9_per_cm_per_sr": null, "total_efficiency_1e-9_per_cm_per_sr": null, "lines": [{"frequency_cm-1": 146, "symmetry": "Ag", "kinetic_energy_and_motion": "Nb 66%, Co 27%"}, {"frequency_cm-1": 180, "symmetry": "B2g", "kinetic_energy_and_motion": "Nb 91%"}, {"frequency_cm-1": 193, "symmetry": "B1g", "kinetic_energy_and_motion": "Nb 88%"}, {"frequency_cm-1": 196, "symmetry": "Ag", "kinetic_energy_and_motion": "Nb 88%"}, {"frequency_cm-1": 209, "symmetry": "B3g", "kinetic_energy_and_motion": "Nb 95%"}, {"frequency_cm-1": 226, "symmetry": "B2g", "kinetic_energy_and_motion": "Nb 87%"}, {"frequency_cm-1": 253, "symmetry": "Ag", "kinetic_energy_and_motion": "Co 63%, Nb 34%"}, {"frequency_cm-1": 266, "symmetry": "B3g", "kinetic_energy_and_motion": "Co 95%"}, {"frequency_cm-1": 267, "symmetry": "B1g", "kinetic_energy_and_motion": "Co 89%"}, {"frequency_cm-1": 273, "symmetry": "B2g", "kinetic_energy_and_motion": "Co 84%"}, {"frequency_cm-1": 302, "symmetry": "Ag", "kinetic_energy_and_motion": "Co 88%"}, {"frequency_cm-1": 309, "symmetry": "B2g", "kinetic_energy_and_motion": "Co 93%"}, {"frequency_cm-1": 428, "symmetry": "B1g", "kinetic_energy_and_motion": "B 96%"}, {"frequency_cm-1": 433, "symmetry": "B3g", "kinetic_energy_and_motion": "B 99%"}, {"frequency_cm-1": 482, "symmetry": "Ag", "kinetic_energy_and_motion": "B 86%"}, {"frequency_cm-1": 505, "symmetry": "B2g", "kinetic_energy_and_motion": "B 97%"}, {"frequency_cm-1": 541, "symmetry": "Ag", "kinetic_energy_and_motion": "B 96%"}, {"frequency_cm-1": 543, "symmetry": "B2g", "kinetic_energy_and_motion": "B 99%"}, {"frequency_cm-1": 567, "symmetry": "B2g", "kinetic_energy_and_motion": "B 97%"}, {"frequency_cm-1": 569, "symmetry": "Ag", "kinetic_energy_and_motion": "B 94%"}, {"frequency_cm-1": 704, "symmetry": "B2g", "kinetic_energy_and_motion": "B 98%"}, {"frequency_cm-1": 710, "symmetry": "Ag", "kinetic_energy_and_motion": "B 97%"}, {"frequency_cm-1": 743, "symmetry": "B3g", "kinetic_energy_and_motion": "B 100%; stretches B–B"}, {"frequency_cm-1": 747, "symmetry": "B1g", "kinetic_energy_and_motion": "B 100%; stretches B–B"}], "optical_modes_by_where_symmetry_allows_them": {"Raman": "8Ag + 4B1g + 8B2g + 4B3g", "infrared": "7B1u + 3B2u + 7B3u", "neither Raman nor infrared": "4Au"}}, "structure": {"cell": {"a": 6.061, "b": 3.082, "c": 8.213}, "sites": [["Nb", "4c", 0.1328, 0.25, 0.1323], ["Co", "4c", 0.4956, 0.25, 0.8871], ["B", "4c", 0.168, 0.25, 0.8302], ["B", "4c", 0.2425, 0.25, 0.4226]], "relaxed_in": "r²SCAN", "starting_structure": "a measured one from the Crystallography Open Database"}, "ground_state": {"method": "r²SCAN", "program": "dft", "energy_above_hull_meV_per_atom": 18, "magnetic_order": "antiferromagnetic"}, "notes_on_the_results": {"notes": ["In r²SCAN the crystal has no gap, so any laser would be in resonance.", "A separate calculation of its harmonic spectrum, by frozen waves, found no imaginary mode at its own wavevectors.", "The remaining notes are on the crystal's structure and ground state.", "The crystal lies 18 meV per atom above another structure of this formula, one from our own calculations in space group Pnma too but with its atoms arranged differently."]}, "run_times": {"this_property": ["r²SCAN finite-difference Γ-point phonons with their ground state (16 atoms, 528 k-points, spin-polarised): 30 min on 16 vCPUs (AMD EPYC)."]}}